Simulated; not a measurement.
{"material": "amorphous Si₉₅Al₅ oxynitride with 52% N", "family": "silicate glasses and oxynitrides", "design": {"base": "Si", "second": "Al", "second_percent": 5, "third": null, "third_percent": 0, "fourth": null, "fourth_percent": 0, "nitrogen": 52}, "nominal_atomic_percent": {"Al": 1.95, "N": 31.75, "O": 29.3, "Si": 37.0}, "method": "One cell of this glass, which learned potentials quenched from the melt and DFT then relaxed. One cell's values scatter about the glass's. Springs kept the hot anions from pairing. So fast a quench leaves more disorder than a real glass has, and the composition may really crystallise or unmix. VASP then calculated the cells in r²SCAN+rVV10 at one k-point, without spin. A cell counts as relaxed if no force is over 0.15 eV/Å. A learned potential proposes how the ions follow a strain or a field, and directions in which it slides are pinned. That can leave one cell's modulus a fifth too high. The moduli are Voigt's averages, an upper bound. Neighbours are counted within 1.32 times the cation's usual distance to its three nearest anions, and their means are over the cations. The mean bond length averages each kind of bond's median. The formation energy is from the elements' crystals and molecules, whose runs had their own cutoff and k-meshes, with no correction. The electrons' responses are plain r²SCAN's. The spectrum is of independent electrons on a finer mesh, with the empty bands raised by HSE06's shift. Tauc's line is fitted where α is 30,000 to 200,000 per cm, and no gap is given where it ends well below the cells' lowest transitions. The index is at 633 nm, from ε∞ in a finite field, with that spectrum's dispersion.", "check_against_measurements": {"summary": "Against measurements on dense films and bulk glasses of oxides and oxynitrides, this method's mean error, and its root-mean-square error in a change, were: density 1% low and 5% (45 cases); Young's modulus 18% low and 21% (29 cases); index 1% high and 3% (34 cases); dielectric constant κ 3% low and 37% (76 cases); Tauc gap 13% low and 23% (31 cases, and 1 with no value). Over amorphous materials of all sorts, they were 1% high and 2% for 50 bond lengths, and 1% high and 13% for 53 coordination numbers. No formation energy or thermal conductivity was compared.", "properties": {"density": {"bar": "met", "least_change_taken_as_resolved": "12%"}, "Young's modulus": {"bar": "missed, with an error in a change of 21% (23% among films), against a bar of 11% and 64% for predicting no change", "least_change_taken_as_resolved": "26%"}, "refractive index": {"bar": "missed, with an error in a change of 4.1% among films, against a bar of 3.5% and 19% for predicting no change", "least_change_taken_as_resolved": "7%"}, "dielectric constant κ": {"bar": "missed, with an error in a change of 37% (45% among films), against a bar of 15% and 90% for predicting no change", "least_change_taken_as_resolved": "57%"}, "Tauc gap": {"bar": "missed, with an error in a change of 23%, against a bar of 9% and 39% for predicting no change", "least_change_taken_as_resolved": "26%"}, "mean bond length": {"bar": "missed, with an error in a change of 2.7% among films, against a bar of 2% and 22% for predicting no change", "least_change_taken_as_resolved": "4%"}, "mean coordination number": {"bar": "missed, with an error in a change of 13% (15% among films), against a bar of 10% and 69% for predicting no change", "least_change_taken_as_resolved": "17%"}}}, "atoms_in_the_cell": {"Al": 2, "N": 32, "O": 29, "Si": 37}, "density_g_per_cm3": 2.812, "youngs_modulus_gpa": 170.685, "mean_coordination": 4.026, "mean_bond_length_angstrom": 1.703, "formation_energy_ev_per_atom": -1.882, "static_dielectric_constant": 6.271, "refractive_index": 1.795, "tauc_gap_ev": 5.574, "bulk_modulus_gpa": 105.839, "shear_modulus_gpa": 69.315, "electronic_dielectric_constant": 3.158, "hse06_gap_between_levels_at_gamma_ev": 4.648, "failures": [], "structure_from_the_learned_potential": {"cubic_cell_side_angstrom": 10.602, "positions_angstrom": {"Al": [[7.415, 6.639, 8.114], [5.146, 5.932, 4.366]], "N": [[2.451, 1.973, 6.324], [0.933, 6.073, 4.454], [6.778, 8.103, 9.115], [1.295, 0.579, 3.876], [6.181, 0.652, 3.972], [0.828, 3.17, 4.449], [6.302, 7.371, 4.266], [5.028, 1.939, 10.017], [10.429, 7.8, 2.048], [0.604, 8.725, 9.655], [9.162, 1.758, 4.284], [10.365, 3.686, 9.954], [8.84, 8.807, 4.724], [7.486, 1.56, 0.637], [6.669, 9.377, 6.378], [6.619, 0.188, 8.742], [1.779, 6.81, 0.071], [4.561, 9.58, 10.417], [9.057, 9.574, 7.799], [9.437, 10.45, 2.515], [3.703, 0.667, 8.445], [2.296, 8.538, 4.505], [8.516, 2.117, 8.512], [0.9, 4.587, 1.894], [9.019, 10.525, 10.272], [8.029, 8.149, 2.155], [7.045, 1.644, 6.002], [3.796, 10.388, 2.682], [6.23, 4.096, 0.936], [2.41, 7.307, 7.48], [1.947, 9.337, 1.59], [10.367, 1.867, 1.598]], "O": [[0.256, 2.971, 7.459], [8.361, 5.313, 8.668], [4.469, 0.204, 5.929], [2.744, 6.572, 2.514], [5.13, 6.472, 10.421], [5.292, 5.925, 2.536], [7.148, 3.232, 3.376], [2.486, 3.025, 8.889], [2.138, 9.982, 6.767], [3.558, 2.113, 3.981], [8.29, 7.414, 6.615], [0.331, 0.894, 8.922], [1.872, 4.667, 6.737], [2.742, 1.011, 0.304], [4.146, 5.001, 7.482], [7.743, 5.872, 2.283], [8.885, 3.922, 1.43], [0.321, 8.255, 6.418], [0.232, 6.094, 8.599], [5.741, 8.136, 1.466], [9.384, 6.207, 0.187], [3.509, 6.272, 5.147], [3.491, 4.731, 0.878], [5.095, 2.006, 2.003], [6.426, 3.623, 7.611], [8.758, 3.587, 6.21], [6.23, 6.208, 6.97], [9.506, 4.522, 3.925], [5.486, 4.483, 5.224]], "Si": [[7.412, 1.86, 4.294], [1.325, 7.231, 9.006], [1.888, 8.511, 6.239], [7.309, 8.144, 5.348], [6.595, 7.314, 2.582], [7.698, 2.731, 7.13], [6.074, 0.261, 5.685], [4.668, 1.121, 3.246], [3.34, 10.212, 0.997], [7.282, 9.39, 8.047], [5.971, 2.402, 0.735], [5.012, 5.304, 0.973], [10.399, 3.489, 1.074], [9.028, 6.907, 1.571], [9.73, 5.27, 9.476], [1.856, 3.182, 7.356], [2.967, 5.837, 6.757], [10.191, 2.376, 8.789], [7.5, 4.206, 2.112], [9.711, 3.239, 4.929], [9.421, 8.669, 6.368], [2.168, 5.628, 1.272], [5.578, 8.098, 10.441], [3.337, 1.861, 9.627], [10.372, 1.118, 3.2], [5.066, 0.292, 9.376], [2.069, 1.989, 4.632], [3.218, 0.569, 6.883], [10.17, 10.014, 9.124], [0.53, 4.727, 3.638], [0.969, 8.227, 0.774], [5.608, 4.749, 6.809], [2.264, 9.819, 3.273], [7.825, 1.015, 9.625], [2.243, 6.884, 4.027], [9.038, 0.78, 1.145], [9.26, 8.881, 3.028]]}}, "structure_relaxed_by_dft": {"cubic_cell_side_angstrom": 10.579, "positions_angstrom": {"Al": [[7.383, 6.605, 8.103], [5.145, 5.895, 4.366]], "N": [[2.449, 1.98, 6.31], [0.94, 6.075, 4.454], [6.766, 8.079, 9.097], [1.299, 0.586, 3.872], [6.172, 0.653, 3.963], [0.826, 3.178, 4.439], [6.285, 7.338, 4.264], [5.016, 1.94, 9.996], [10.403, 7.785, 2.038], [0.611, 8.709, 9.631], [9.145, 1.763, 4.285], [10.358, 3.684, 9.931], [8.821, 8.765, 4.717], [7.464, 1.539, 0.638], [6.642, 9.353, 6.364], [6.609, 0.186, 8.72], [1.783, 6.793, 0.066], [4.55, 9.556, 10.388], [9.045, 9.546, 7.778], [9.419, 10.427, 2.522], [3.698, 0.673, 8.421], [2.3, 8.523, 4.494], [8.505, 2.11, 8.495], [0.897, 4.59, 1.891], [9.008, 10.5, 10.247], [7.997, 8.136, 2.15], [7.027, 1.635, 6.001], [3.792, 10.376, 2.672], [6.232, 4.092, 0.921], [2.417, 7.298, 7.464], [1.949, 9.315, 1.585], [10.344, 1.864, 1.596]], "O": [[0.247, 2.97, 7.426], [8.342, 5.281, 8.633], [4.442, 0.19, 5.896], [2.755, 6.557, 2.501], [5.125, 6.448, 10.394], [5.289, 5.893, 2.537], [7.137, 3.234, 3.376], [2.471, 3.029, 8.872], [2.102, 9.976, 6.749], [3.555, 2.118, 3.97], [8.26, 7.394, 6.619], [0.345, 0.897, 8.902], [1.859, 4.668, 6.708], [2.729, 1.015, 0.308], [4.122, 4.976, 7.487], [7.726, 5.865, 2.273], [8.87, 3.919, 1.417], [0.327, 8.209, 6.411], [0.237, 6.084, 8.57], [5.71, 8.109, 1.465], [9.355, 6.209, 0.17], [3.514, 6.261, 5.138], [3.488, 4.7, 0.87], [5.086, 2.026, 2.002], [6.395, 3.6, 7.625], [8.715, 3.598, 6.192], [6.196, 6.186, 6.951], [9.48, 4.53, 3.913], [5.459, 4.438, 5.224]], "Si": [[7.399, 1.861, 4.294], [1.332, 7.219, 8.981], [1.891, 8.495, 6.225], [7.284, 8.116, 5.343], [6.568, 7.292, 2.581], [7.677, 2.726, 7.126], [6.051, 0.26, 5.673], [4.663, 1.128, 3.236], [3.337, 10.189, 0.992], [7.27, 9.363, 8.025], [5.962, 2.401, 0.729], [5.006, 5.281, 0.968], [10.384, 3.485, 1.073], [9.002, 6.9, 1.56], [9.713, 5.257, 9.448], [1.849, 3.186, 7.334], [2.962, 5.829, 6.742], [10.177, 2.378, 8.769], [7.491, 4.202, 2.108], [9.687, 3.248, 4.925], [9.409, 8.63, 6.353], [2.172, 5.612, 1.263], [5.567, 8.079, 10.414], [3.326, 1.863, 9.606], [10.354, 1.123, 3.199], [5.059, 0.295, 9.354], [2.063, 1.998, 4.622], [3.201, 0.57, 6.865], [10.156, 9.996, 9.094], [0.532, 4.736, 3.634], [0.971, 8.208, 0.77], [5.579, 4.719, 6.81], [2.265, 9.803, 3.265], [7.81, 1.009, 9.604], [2.254, 6.872, 4.012], [9.022, 0.767, 1.146], [9.235, 8.854, 3.021]]}}, "run_times": ["melt and quench on the learned potential PET-MAD-S 1.6 (with VASP's single points, to correct its pressure), 6 runs (100 to 103 atoms): 3,678 to 7,796 s each on 4 vCPUs (Intel Xeon).", "r²SCAN+rVV10 relaxation in VASP, 6 runs (100 to 103 atoms): 203 to 401 s each on 16 vCPUs (AMD EPYC).", "r²SCAN response to a field in VASP, 4 runs (100 to 103 atoms): 481 to 1,206 s each on 16 vCPUs (AMD EPYC, Intel Xeon).", "r²SCAN+rVV10 force constants in VASP, 4 runs (100 to 103 atoms): 347 to 858 s each on 16 vCPUs (AMD EPYC, Intel Xeon).", "r²SCAN+rVV10 elastic constants in VASP, 6 runs (100 to 103 atoms): 566 to 993 s each on 16 vCPUs (AMD EPYC, Intel Xeon).", "HSE06 levels in VASP, 4 runs (100 to 103 atoms): 84 to 143 s each on 16 vCPUs (AMD EPYC, Intel Xeon).", "r²SCAN optical spectrum in VASP, 4 runs (100 to 103 atoms): 413 to 658 s each on 16 vCPUs (AMD EPYC, Intel Xeon)."]}